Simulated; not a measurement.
{"formula": "NiHf4S8", "space_group": "C2/m", "property": "band gap", "method": {"name": "HSE06, without phonons or spin–orbit coupling", "program": "dft", "known_error": "In our tests HSE06 left no gap in two magnets that are measured to have one of about 1 eV or more."}, "notes": ["The calculation keeps the crystal's symmetry, so it could miss a gap that needs orbitals or charges to order, or atoms to pair.", "The remaining notes are on the crystal's structure and ground state.", "Without a U, r²SCAN can turn an insulating sulfide or selenide with moments into a metal, as r²SCAN did GaV₄S₈ in our tests, though most such metals had no gap in HSE06 either.", "r²SCAN can give a metal moments that are too large, or that the real one lacks, and can choose the wrong order."], "values": {"band_gap_eV": 0.0, "sizes_of_the_largest_moments_within_atomic_spheres_μB": {"Ni": 0.96}}, "structure": {"cell": {"a": 11.587, "b": 7.204, "c": 8.461, "beta": 132.75}, "sites": [["Ni", "2a", 0, 0, 0], ["Hf", "4h", 0, 0.2525, 0.5], ["Hf", "4i", 0.2605, 0, 0.0014], ["S", "4i", 0.0361, 0, 0.3235], ["S", "4i", 0.4533, 0, 0.6636], ["S", "8j", 0.2045, 0.2417, 0.1659]], "relaxed_in": "r²SCAN", "starting_structure": "a guess, made by putting other elements into another crystal's structure, and relaxing or resizing it with learned potentials"}, "ground_state": {"method": "r²SCAN", "program": "dft", "energy_above_hull_meV_per_atom": 62, "band_gap_eV": 0.0, "band_gap_with_spin_orbit_eV": 0.0, "magnetic_order": "antiferromagnetic"}, "run_times": {"this_property": ["HSE06 single point with band energies, 2 runs (26 atoms, 36 k-points, bands at 11 k-points, spin-polarised): 4.7 to 4.8 min each on 32 vCPUs (Intel Xeon).", "PBEsol+U single point, 2 runs (26 atoms, 6 k-points, spin-polarised): 23 to 27 s each on 4 vCPUs (Intel Xeon).", "PBEsol+U search for the lowest filling of the orbitals (26 atoms, 6 k-points, spin-polarised, light settings): 3.3 min on 4 vCPUs (Intel Xeon).", "Together these used 5.3 vCPU-hours."]}}